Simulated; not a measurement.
{"formula": "Mn2PdN", "space_group": "R-3m", "property": "relaxed structure and formation energy", "method": {"name": "r²SCAN", "program": "dft", "known_error": "On magnetic metals in our tests, it missed measured formation enthalpies by 0.08 eV per atom and volumes by 2% on average. Its competing phases and elements may have used any of our builds. Put on one zero, their energies agreed within 0.13 meV per atom in nine of ten, but about one magnetic run in fifty ended in another state."}, "notes": ["A learned potential took the relaxation's first steps, and DFT finished it. No distortion of lower symmetry was looked for, except any that an order of spins or orbitals brings, so the crystal may be unstable against one.", "The hull is built from a list of measured and predicted phases of these elements, in the same method. Most of those were relaxed by a learned potential and then loosely by DFT, which in a few left the potential's cell as it was.", "In our tests the cohesive energies of 22 transition metals missed by 0.4 eV per atom on average, and a compound carries its elements' errors in proportion.", "The states at the Fermi level are averaged over about 0.1 eV.", "Our list of phases has no other structure of this formula, so none was compared.", "A non-collinear magnetic order, of which none was calculated, may be lower.", "r²SCAN can give a metal moments that are too large, or that the real one lacks, and can choose the wrong order.", "r²SCAN's large moments on Mn made several metals' volumes over 5% too large in our tests."], "values": {"formation_energy_eV_per_atom": -0.495, "energy_above_hull_meV_per_atom": 71, "cohesive_energy_eV_per_atom": 4.33, "band_gap_eV": 0.0, "states_at_fermi_level_per_eV_per_atom": 0.28, "unenhanced_sommerfeld_coefficient_mJ_per_K2_per_mol_of_atoms": 0.65, "density_g_per_cm3": 7.83, "volume_Å3_per_atom": 12.21, "magnetic_order": "antiferromagnetic", "kind_of_order_is_decided_in_this_method": true, "net_moment_μB_per_formula_unit": 0.0, "dimensions_of_bonding": 3, "is_polar": false, "nearest_neighbours_Å": {"Mn–N": 2.05, "Mn–Pd": 2.72}, "neighbours": {"Mn": "3 N at 2.05 Å, 3 Pd at 2.72 Å and 9 Mn (3 at 2.88 and 6 at 2.93 Å)", "Pd": "6 Mn at 2.72 Å and 6 Pd at 2.93 Å [cuboctahedron]", "N": "6 Mn at 2.05 Å [NMn₆ octahedron]"}, "lowest_mixture_of_other_formulas": [{"formula": "MnN", "space_group": "Fm-3m", "share_of_atoms": 0.5, "formation_energy_eV_per_atom": -0.587, "structure_is_from": "the Materials Project"}, {"formula": "MnPd", "space_group": "P4/mmm", "share_of_atoms": 0.5, "formation_energy_eV_per_atom": -0.544, "structure_is_from": "the Materials Project"}], "energy_above_that_mixture_meV_per_atom": 71}, "structure": {"cell": {"a": 2.925, "c": 19.773}, "sites": [["Mn", "6c", 0, 0, 0.2257], ["Pd", "3a", 0, 0, 0], ["N", "3b", 0, 0, 0.5]], "relaxed_in": "r²SCAN", "before_relaxation": {"source": "a calculated one from the Alexandria database", "space_group": "R-3m", "cell": {"a": 2.854, "c": 19.633}, "sites": [["Mn", "6c", 0, 0, 0.2231], ["Pd", "3a", 0, 0, 0], ["N", "3b", 0, 0, 0.5]]}}, "notes_on_the_results": {"notes": ["Through its 3 N, Mn shares edges with 3 Mn, and corners with 9 Mn (Mn–N–Mn 91 to 180°). That count leaves out Pd.", "The formation energy is relative to antiferromagnetic δ-Mn (lower in r²SCAN than its usual form), fcc Pd (ferromagnetic in r²SCAN, unlike the real metal; the moments lower that metal by about 10 meV per Pd atom) and N₂ molecules.", "In its magnetic order, a distortion strains the crystal by up to 0.9% and shifts atoms by up to 0.05 Å, which is averaged out in the structure that is given. Before that averaging, Mn has 3 N (1 at 2.02, 1 at 2.04 and 1 at 2.10 Å).", "It has no gap, as the valence and conduction bands overlap, by at least 0.63 eV."]}, "run_times": {"relaxation_and_ground_state": ["The learned potential PET-OMat, first guess at the structure, which DFT may not use (4 atoms): 8 s on 4 vCPUs (AMD EPYC).", "r²SCAN single point, 7 runs (spin-polarised): from 5 s (4 atoms, 256 k-points) to 13 s (8 atoms, 484 k-points, light settings) on 4 vCPUs (Intel Xeon), summing to 70 s.", "r²SCAN single point, 13 runs (spin-polarised): from 7 s (8 atoms, 484 k-points, light settings) to 3.6 min (16 atoms, 1,568 k-points) on 16 vCPUs, summing to 7.6 min.", "r²SCAN relaxation (4 atoms, 1,024 k-points, spin-polarised, 7 steps): 18 s on 4 vCPUs (AMD EPYC).", "r²SCAN relaxation, 10 runs (spin-polarised): from 11 s (8 atoms, 484 k-points, 8 steps) to 2.2 min (16 atoms, 1,568 k-points, 4 steps) on 16 vCPUs (AMD EPYC), summing to 7.2 min.", "r²SCAN single point with band energies, 3 runs (16 atoms, 1,568 k-points, spin-polarised): from 74 s (bands at 50 k-points) to 3.4 min (bands at 333 k-points) on 16 vCPUs, summing to 6.7 min.", "Together these used 5.8 vCPU-hours."]}}